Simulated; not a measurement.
{"formula": "Mg3Pd2Ga4", "space_group": "C2/m", "property": "electric field gradients and quadrupole couplings", "method": {"name": "r²SCAN", "program": "our DFT code", "known_error": "In our tests on 74 crystals, 83 quadrupole couplings of various elements lay typically 10% from the measured ones, and within 25% four times in five, though small ones can be far off."}, "notes": ["The gradients are for atoms at rest. Vzz is the tensor's principal value of largest size. A coupling is the size of eQVzz/h, for the isotope's tabulated quadrupole moment Q (Stone, IAEA, INDC(NDS)-0833, 2021). A site's number counts its element's sites in the structure's order.", "The gradient at Pd is what is left of large parts that cancel. In our repeats of gradients over 0.3 × 10²¹ V/m² that passed our other checks, our DFT code's and VASP's sizes differed by over a quarter at 3 of 36 sites of Pd and 12 of 55 of Pt."], "caution": "Some of these results are doubtful; see the notes after them.", "structure": {"cell": {"a": 9.833, "b": 4.344, "c": 8.178, "beta": 119.76}, "sites": [["Mg", "2a", 0, 0, 0], ["Mg", "4i", 0.3377, 0, 0.3285], ["Pd", "4i", 0.3894, 0, 0.7233], ["Ga", "4i", 0.0864, 0, 0.4176], ["Ga", "4i", 0.3086, 0, 0.9706]], "relaxed_in": "r²SCAN", "starting_structure": "a calculated one from the Alexandria database"}, "values": {"sites": {"Mg1": {"Vzz_1e21_V_per_m2": 1.37, "asymmetry": 0.28, "isotope": "25Mg", "quadrupole_coupling_size_MHz": 6.61, "highest_NQR_line_MHz": 1.95}, "Mg2": {"Vzz_1e21_V_per_m2": -0.52, "asymmetry": 0.44, "isotope": "25Mg", "quadrupole_coupling_size_MHz": 2.49, "highest_NQR_line_MHz": 0.723}, "Pd": {"Vzz_1e21_V_per_m2": 4.22, "asymmetry": 0.3, "isotope": "105Pd", "quadrupole_coupling_size_MHz": 67.3, "highest_NQR_line_MHz": 19.9}, "Ga1": {"Vzz_1e21_V_per_m2": 7.59, "asymmetry": 0.61, "Vzz_axis": "towards a neighbouring Pd", "isotope": "69Ga", "quadrupole_coupling_size_MHz": 31.4, "highest_NQR_line_MHz": 16.6}, "Ga2": {"Vzz_1e21_V_per_m2": 6.56, "asymmetry": 0.74, "Vzz_axis": "towards a neighbouring Pd", "isotope": "69Ga", "quadrupole_coupling_size_MHz": 27.1, "highest_NQR_line_MHz": 14.7}}}, "ground_state": {"method": "r²SCAN", "program": "our DFT code", "energy_above_hull_meV_per_atom": 8, "magnetic_order": "none"}, "notes_on_the_results": {"notes": ["By Löwdin's projections, Ga1's p orbital along the axis of Vzz holds 0.76 electrons, and the two across it 0.97 each on average; Ga2's p orbital along the axis of Vzz holds 0.80 electrons, and the two across it 0.95 each on average. These counts move charge from anions to cations, so they compare only between sites with like neighbours, and to about 0.03 electron. In our tests such counts followed large changes of a gradient, but not always those of about 10%.", "At Mg1, Mg2 and Pd, a coarser mesh of k-points may change the gradient by up to a quarter, or by 0.04 × 10²¹ V/m² where it is small."]}, "run_times": {"this_property": ["Our DFT code, r²SCAN single point with electric field gradients, 2 runs (9 atoms): 18 s (1,344 k-points) and 39 s (3,000 k-points) on 16 vCPUs (AMD EPYC).", "Our DFT code, r²SCAN single point (9 atoms, 648 k-points): 16 s on 16 vCPUs (AMD EPYC).", "Together these used 19 vCPU-minutes."]}}